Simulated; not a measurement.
{"formula": "MnTiN2", "space_group": "I4_1/amd", "property": "electric field gradients and quadrupole couplings", "method": {"name": "r²SCAN", "program": "dft", "known_error": "In our tests on 74 crystals, none a known magnet or with a U, 83 quadrupole couplings lay typically 10% from the measured ones, but small ones can be far off, and in four salts with nearly degenerate d orbitals Fe's Mössbauer splittings were mostly 1.6 to 3 times too large."}, "notes": ["The gradients are for atoms at rest. Vzz is the tensor's principal value of largest size. A coupling is the size of eQVzz/h, for the isotope's tabulated quadrupole moment Q (Stone, IAEA, INDC(NDS)-0833, 2021).", "The gradients are those of the magnetic state, whose order, uneven filling of the orbitals or slight distortion can give a site a gradient or an asymmetry that the structure's symmetry forbids. Where it makes a site's atoms differ, the largest is given. An NQR line leaves out the hyperfine field of that order, which would split it.", "The remaining notes are on the crystal's structure and ground state.", "r²SCAN can give a metal moments that are too large, or that the real one lacks, and can choose the wrong order."], "caution": "Some of these results are doubtful; see the notes after them.", "structure": {"origin_choice": 2, "cell": {"a": 4.181, "c": 8.744}, "sites": [["Mn", "4a", 0, 0.75, 0.125], ["Ti", "4b", 0, 0.25, 0.375], ["N", "8e", 0, 0.25, 0.1315]], "relaxed_in": "r²SCAN", "starting_structure": "a calculated one from the Alexandria database"}, "values": {"sites": {"Mn": {"Vzz_1e21_V_per_m2": 0.09, "asymmetry": 0.0, "Vzz_axis": "along c (towards a neighbouring N)", "isotope": "55Mn", "quadrupole_coupling_size_MHz": 0.723, "highest_NQR_line_MHz": 0.217}, "Ti": {"Vzz_1e21_V_per_m2": 1.45, "asymmetry": 0.0, "isotope": "49Ti", "quadrupole_coupling_size_MHz": 8.68, "highest_NQR_line_MHz": 1.86}, "N": {"Vzz_1e21_V_per_m2": 2.36, "asymmetry": 0.88, "isotope": "14N", "quadrupole_coupling_size_MHz": 1.16, "highest_NQR_line_MHz": 1.13}}}, "ground_state": {"method": "r²SCAN", "program": "dft", "energy_above_hull_meV_per_atom": 30, "magnetic_order": "ferromagnetic"}, "notes_on_the_results": {"notes": ["By Löwdin's projections, Mn's d orbitals hold 5.38 electrons, and dxy + dx²−y² − (dxz + dyz)/2 − dz² is −0.12, with z along the axis of Vzz. These counts move charge from anions to cations, so they compare only between sites with like neighbours, and to about 0.03 electron. A positive imbalance makes Vzz more positive, but uneven p orbitals, which aren't counted, often outweigh it.", "At Ti and N, a coarser mesh of k-points may change the gradient by up to a quarter, or by 0.04 × 10²¹ V/m² where it is small.", "Where the asymmetry is near 1, Vzz's sign and axis say little."]}, "run_times": {"this_property": ["r²SCAN single point with electric field gradients, 2 runs (8 atoms, spin-polarised): 25 s (15×15×15 k-mesh) and 40 s (5,488 k-points) on 16 vCPUs (AMD EPYC).", "r²SCAN single point (8 atoms, 1,152 k-points, spin-polarised): 47 s on 4 vCPUs (AMD EPYC).", "Together these used 20 vCPU-minutes."]}}